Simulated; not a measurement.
{"formula": "Ce3CuSnS7", "space_group": "P6_3", "property": "electric field gradients and quadrupole couplings", "method": {"name": "r²SCAN", "program": "dft", "known_error": "In our tests on 74 crystals, none a known magnet or with a U, 83 quadrupole couplings lay typically 10% from the measured ones, but small ones can be far off, and in four salts with nearly degenerate d orbitals Fe's Mössbauer splittings were mostly 1.6 to 3 times too large."}, "notes": ["The gradients are for atoms at rest. Vzz is the tensor's principal value of largest size. A coupling is the size of eQVzz/h, for the isotope's tabulated quadrupole moment Q (Stone, IAEA, INDC(NDS)-0833, 2021). A site's number counts its element's sites in the structure's order.", "Spin–orbit coupling is left out, which can move the gradients at and beside Ce and Sn. In our tests it moved some heavy elements' by next to nothing, and Bi's in Bi₂Se₃ by over half.", "The gradients are those of the magnetic state, whose order, uneven filling of the orbitals or slight distortion can give a site a gradient or an asymmetry that the structure's symmetry forbids. Where it makes a site's atoms differ, the largest is given. An NQR line leaves out the hyperfine field of that order, which would split it.", "The remaining notes are on the crystal's structure and ground state.", "r²SCAN leaves the 4f electron of trivalent Ce at the Fermi level, which can make an insulator a metal. A partly filled 4f shell has several states in r²SCAN, and a calculation can end in one that is up to 0.1 eV per atom above the lowest.", "r²SCAN can choose the wrong magnetic order, or give one to a crystal that really has none."], "caution": "Some of these results are doubtful; see the notes after them.", "structure": {"cell": {"a": 10.198, "c": 6.165}, "sites": [["Ce", "6c", 0.1392, 0.3579, 0], ["Cu", "2a", 0, 0, 0.0661], ["Sn", "2b", "1/3", "2/3", 0.4273], ["S", "2b", "1/3", "2/3", 0.8114], ["S", "6c", 0.089, 0.5713, 0.261], ["S", "6c", 0.0998, 0.2509, 0.5462]], "relaxed_in": "r²SCAN", "starting_structure": "a calculated one from the Materials Project"}, "values": {"sites": {"Ce": {"Vzz_1e21_V_per_m2": null}, "Cu": {"Vzz_1e21_V_per_m2": 7.91, "asymmetry": 0.0, "Vzz_axis": "along c", "isotope": "63Cu", "quadrupole_coupling_size_MHz": 42.1, "highest_NQR_line_MHz": 21.0}, "Sn": {"Vzz_1e21_V_per_m2": -2.74, "asymmetry": 0.0}, "S1": {"Vzz_1e21_V_per_m2": 13.2, "asymmetry": 0.0, "isotope": "33S", "quadrupole_coupling_size_MHz": 22.1, "highest_NQR_line_MHz": 11.0}, "S2": {"Vzz_1e21_V_per_m2": 12.4, "asymmetry": 0.08, "isotope": "33S", "quadrupole_coupling_size_MHz": 20.8, "highest_NQR_line_MHz": 10.4}, "S3": {"Vzz_1e21_V_per_m2": 3.51, "asymmetry": 0.69, "isotope": "33S", "quadrupole_coupling_size_MHz": 5.89, "highest_NQR_line_MHz": 3.17}}}, "ground_state": {"method": "r²SCAN", "program": "dft", "energy_above_hull_meV_per_atom": 0, "magnetic_order": "ferromagnetic", "kind_of_order_is_decided_in_this_method": false}, "notes_on_the_results": {"notes": ["In 10²¹ V/m², Vzz comes out as −7.9 (asymmetry 0.98) at Ce. That isn't given as a value, since the f shell may be partly filled, and this calculation can't be relied on for which of its orbitals are filled.", "By Löwdin's projections, Cu's d orbitals hold 9.74 electrons, and dxy + dx²−y² − (dxz + dyz)/2 − dz² is −0.11, with z along the axis of Vzz. These counts move charge from anions to cations, so they compare only between sites with like neighbours, and to about 0.03 electron. A positive imbalance makes Vzz more positive, but uneven p orbitals, which aren't counted, often outweigh it.", "Where the asymmetry is near 1, Vzz's sign and axis say little.", "The remaining notes are on the crystal's structure and ground state.", "The magnetic order is undecided, since the lowest states are too close to rank with confidence.", "Beside the open 4f shell of trivalent Ce, the gap in r²SCAN usually opens at the 4f levels, and one of this size was typically a third of HSE06's in our tests."]}, "run_times": {"this_property": ["r²SCAN single point with electric field gradients (24 atoms, 96 k-points, spin-polarised): 17 min on 16 vCPUs (AMD EPYC).", "r²SCAN single point (24 atoms, 96 k-points, spin-polarised): 15 min on 16 vCPUs (AMD EPYC).", "Together these used 8.6 vCPU-hours."]}}